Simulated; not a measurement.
{"formula": "Li4Sr3Si2N6", "space_group": "C2/m", "property": "surface energy and band edges", "of": {"face": "(0 0 1)", "terminations": ["Sr, with 2 Li at 0.75 Å beneath it as cut", "2 Li, with 2 N at 0.52 Å beneath it as cut"]}, "method": {"name": "r²SCAN on a slab", "program": "dft"}, "notes": ["The slab's two sides differ, so its energy and stress are their means, and any pair of numbers is in the order of the terminations.", "The slab is bare and stoichiometric. A learned potential (PET-OMat) chose its cut.", "The remaining notes are on the crystal's structure and ground state.", "The gap in r²SCAN is typically 20 to 30% too narrow, by our tests."], "caution": "Some of these results are doubtful; see the notes after them.", "structure": {"cell": {"a": 6.116, "b": 9.649, "c": 6.193, "beta": 89.73}, "sites": [["Li", "8j", 0.1382, 0.324, 0.1206], ["Sr", "2a", 0, 0, 0], ["Sr", "4h", 0, 0.1919, 0.5], ["Si", "4i", 0.39, 0, 0.3277], ["N", "4i", 0.3185, 0, 0.6212], ["N", "8j", 0.1991, 0.3499, 0.7956]], "relaxed_in": "r²SCAN", "starting_structure": "a calculated one from the Materials Project", "slab": {"atoms": 45, "thickness_A": 18.6, "surface_cell": {"a": 5.71, "b": 5.71, "gamma": 115.3}}}, "values": {"mean_surface_energy_J_per_m2": null, "ionisation_energy_eV": null, "electron_affinity_eV": null}, "ground_state": {"method": "r²SCAN", "program": "dft", "energy_above_hull_meV_per_atom": 0, "magnetic_order": "none"}, "notes_on_the_results": {"notes": ["As cut, the slab has an electric field inside, from a polar cut or from charge that passes between its sides, and it wasn't relaxed. Another termination of this face needn't have one. Such a field tilts a slab's levels, and makes its energy depend on its thickness. So its figures are unreliable, and none is given as a value.", "The cut breaks 13.6 Li–N (2.06 Å) and 10.2 Sr–N (2.67 to 3.04 Å) bonds per nm², for the two new faces together."], "on_the_method": {"known_error": "None applies, since it gives no value."}}, "run_times": {"this_property": ["The learned potential PET-OMat, first guess at the structure, which DFT may not use (15 atoms): 8 s on 4 vCPUs (Intel Xeon).", "The learned potential PET-OMat, screening and relaxations of candidate slabs, 3 runs (at most 128 atoms): from 95 s (1 face) to 19 min (16 faces) on 16 vCPUs (AMD EPYC), summing to 23 min.", "r²SCAN relaxation in a fixed cell (45 atoms, 6 k-points, cell with vacuum, 7 steps): 22 s on 16 vCPUs (Intel Xeon).", "r²SCAN relaxation in a fixed cell (60 atoms, 6 k-points, cell with vacuum, 7 steps): 47 s on 4 vCPUs (Intel Xeon 6975P-C).", "r²SCAN single point, 4 runs: from 16 s (30 atoms, 90 k-points) to 93 s (60 atoms, 15 k-points, cell with vacuum) on 4 vCPUs, summing to 3.5 min.", "r²SCAN relaxation in a fixed cell, 4 runs (cell with vacuum): from 26 s (75 atoms, 6 k-points, 5 steps) to 51 s (90 atoms, 8 k-points, 5 steps) on 16 vCPUs (AMD EPYC), summing to 2.7 min.", "r²SCAN single point, 14 runs: from 11 s (30 atoms, 105 k-points) to 2.0 min (45 atoms, 90 k-points, cell with vacuum) on 16 vCPUs (AMD EPYC), summing to 8.3 min.", "r²SCAN single point, 2 runs (15 atoms): 9 s (4×4×4 k-mesh) and 11 s (80 k-points) on 4 vCPUs (AMD EPYC).", "r²SCAN single point with band energies, 3 runs (cell with vacuum): from 57 s (75 atoms, 12 k-points, bands at 29 k-points) to 77 s (90 atoms, 15 k-points, bands at 17 k-points) on 16 vCPUs (AMD EPYC), summing to 3.4 min.", "r²SCAN single point with band energies, 2 runs (15 atoms, bands at 1 k-point): 6 s (48 k-points) and 8 s (45 k-points) on 4 vCPUs (AMD EPYC).", "HSE06 single point with band energies (15 atoms, 48 k-points, bands at 1 k-point): 11 s on 16 vCPUs (AMD EPYC).", "HSE06 single point, 3 runs (6 k-points, cell with vacuum): from 51 s (45 atoms) to 93 s (60 atoms) on 16 vCPUs (AMD EPYC), summing to 3.8 min.", "Together these used 11 vCPU-hours.", "These runs were for 5 cuts of its faces together."]}}